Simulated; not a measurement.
{"formula": "Sc2HfPd3Ge3", "space_group": "Amm2", "property": "electric field gradients and quadrupole couplings", "method": {"name": "r²SCAN", "program": "our DFT code", "known_error": "In our tests on 74 crystals, 83 quadrupole couplings of various elements lay typically 10% from the measured ones, and within 25% four times in five, though small ones can be far off."}, "notes": ["The gradients are for atoms at rest. Vzz is the tensor's principal value of largest size. A coupling is the size of eQVzz/h, for the isotope's tabulated quadrupole moment Q (Stone, IAEA, INDC(NDS)-0833, 2021). A site's number counts its element's sites in the structure's order.", "Spin–orbit coupling is left out, which can move the gradients at and beside Hf. In our tests it moved some heavy elements' by next to nothing, and Bi's in Bi₂Se₃ by over half."], "caution": "Some of these results are doubtful; see the notes after them.", "values": {"sites": {"Sc": {"Vzz_1e21_V_per_m2": 0.51, "asymmetry": 0.35, "Vzz_axis": "at 84° to its shortest bond (to Ge)", "isotope": "45Sc", "quadrupole_coupling_size_MHz": 2.72, "highest_NQR_line_MHz": 0.576}, "Hf": {"Vzz_1e21_V_per_m2": -3.21, "asymmetry": 0.85, "isotope": "177Hf", "quadrupole_coupling_size_MHz": 261, "highest_NQR_line_MHz": 51.7}, "Pd1": {"Vzz_1e21_V_per_m2": -1.86, "asymmetry": 0.72, "isotope": "105Pd", "quadrupole_coupling_size_MHz": 29.7, "highest_NQR_line_MHz": 8.23}, "Pd2": {"Vzz_1e21_V_per_m2": -4.54, "asymmetry": 0.59, "isotope": "105Pd", "quadrupole_coupling_size_MHz": 72.5, "highest_NQR_line_MHz": 20.5}, "Ge1": {"Vzz_1e21_V_per_m2": 3.47, "asymmetry": 0.87, "isotope": "73Ge", "quadrupole_coupling_size_MHz": 16.5, "highest_NQR_line_MHz": 2.57}, "Ge2": {"Vzz_1e21_V_per_m2": -6.05, "asymmetry": 0.6, "isotope": "73Ge", "quadrupole_coupling_size_MHz": 28.7, "highest_NQR_line_MHz": 4.64}}}, "structure": {"cell": {"a": 3.871, "b": 11.688, "c": 6.771}, "sites": [["Sc", "4d", 0, 0.2088, 0], ["Hf", "2a", 0, 0, 0.3713], ["Pd", "2b", 0.5, 0, 0.0381], ["Pd", "4e", 0.5, 0.1294, 0.6669], ["Ge", "2a", 0, 0, 0.7831], ["Ge", "4e", 0.5, 0.1641, 0.2931]], "relaxed_in": "r²SCAN", "starting_structure": "a calculated one from the Open Quantum Materials Database"}, "ground_state": {"method": "r²SCAN", "program": "our DFT code", "energy_above_hull_meV_per_atom": 11, "magnetic_order": "none"}, "notes_on_the_results": {"notes": ["The gradient at Pd1 and Pd2 is what is left of large parts that cancel. In our repeats of gradients over 0.3 × 10²¹ V/m² that passed our other checks, our DFT code's and VASP's sizes differed by over a quarter at 3 of 36 sites of Pd and 12 of 55 of Pt.", "At Hf, Pd1, Pd2, Ge1 and Ge2, a coarser mesh of k-points may change the gradient by up to a quarter, or by 0.04 × 10²¹ V/m² where it is small.", "Where the asymmetry is near 1, Vzz's sign and axis say little."]}, "run_times": {"this_property": ["Our DFT code, r²SCAN single point with electric field gradients, 2 runs (9 atoms): 30 s (1,200 k-points) and 49 s (2,592 k-points) on 16 vCPUs (AMD EPYC)."]}}